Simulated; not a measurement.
{"formula": "Au2GeS3", "space_group": "Cmc2_1", "property": "one free layer's structure and bands, and the energy to peel it off the crystal", "method": {"name": "r²SCAN+rVV10, with HSE06 for the gap that is marked so", "program": "dft", "known_error": "In our tests its exfoliation energies lay within the wide scatter of measurements for three crystals and 35% under the one measurement for a fourth, the gaps of 11 monolayers were on average a fifth narrower than tunnelling spectra give on a substrate (which itself narrows them), and the ionisation energies of three dichalcogenides were within 0.15 eV of the usual values on a substrate, so that with the narrow gaps their affinities came out 0.4 to 0.6 eV too large, while wide-gap BN's ionisation energy was 1.5 eV too small. Those tests were all without HSE06."}, "notes": ["X lies along the layer's a, and Y along its b.", "The layer's other figures leave out spin–orbit coupling.", "The layer was relaxed with about 14 Å of vacuum between its images, keeping its symmetry, and wasn't tested for distortions or unstable vibrations. Its cell is converged to about 0.3% by its stress, with any steps made between relaxations in fixed cells.", "The space group and the ground state are the bulk crystal's, as are the sizes of the errors in the later notes, though their warnings about the method hold for the layer too."], "caution": "Some of these results are doubtful; see the notes after them.", "values": {"exfoliation_energy_meV_per_Å2": 20.2, "exfoliation_energy_meV_per_atom": 81, "layer_band_gap_eV": 1.66, "layer_gap_is_direct": null, "layer_least_direct_gap_eV": 1.66, "layer_least_direct_gap_at": "a point 0.7 of the way from Γ to Y", "layer_band_gap_hse06_eV": 2.34, "layer_band_gap_with_spin_orbit_eV": 1.53, "layer_ionisation_energy_eV": 5.67, "layer_electron_affinity_eV": 4.01, "layer_magnetic_order": "none", "layer_thickness_between_outermost_nuclei_Å": 3.81, "layer_strain_when_freed_percent": {"least": -2.3, "greatest": -0.2}, "layer_spacing_in_the_crystal_Å": 5.76, "shortest_contact_between_layers_Å": 3.48}, "structure": {"free_layer": {"layer_group_in_its_standard_setting": "pb2_1m", "cell": {"a": 5.932, "b": 7.894, "gamma": 90.0}, "columns": ["element", "x", "y", "height_Å"], "atoms": [["Au", 0.0829, 0.995, -1.632], ["Au", 0.5829, 0.005, -1.632], ["Au", 0.0829, 0.995, 1.632], ["Au", 0.5829, 0.005, 1.632], ["Ge", 0.4159, 0.6398, 0.0], ["Ge", 0.9159, 0.3602, 0.0], ["S", 0.3393, 0.7764, -1.907], ["S", 0.8393, 0.2236, -1.907], ["S", 0.2955, 0.3745, 0.0], ["S", 0.7955, 0.6255, 0.0], ["S", 0.3393, 0.7764, 1.907], ["S", 0.8393, 0.2236, 1.907]], "relaxed_in": "r²SCAN+rVV10"}, "bulk_crystal": {"cell": {"a": 11.521, "b": 7.906, "c": 6.072}, "sites": [["Au", "8b", 0.138, 0.0065, 0], ["Ge", "4a", 0, 0.3608, 0.334], ["S", "4a", 0, 0.376, 0.707], ["S", "8b", 0.1629, 0.2192, 0.2584]], "relaxed_in": "r²SCAN+rVV10", "starting_structure": "a calculated one from the Alexandria database"}}, "ground_state": {"method": "r²SCAN+rVV10", "program": "dft", "energy_above_hull_meV_per_atom": 49, "magnetic_order": "none"}, "notes_on_the_results": {"notes": ["The layer's gap comes out indirect, with its valence top at Y and its conduction bottom at a point 0.5 of the way from Γ to Y, but by under 0.1 eV, too little for the method to settle.", "In HSE06, by the DFT code, at the same positions and without spin–orbit coupling, the layer's gap is 2.34 eV, direct or nearly so. The crystal's gap in HSE06 is 1.65 eV.", "In the DFT code's r²SCAN+rVV10, the layer's gap is 1.53 eV with spin–orbit coupling and 1.66 eV without.", "The shortest contact between the crystal's layers is Au–S, which may be partly a chemical bond, unlike those in the van der Waals crystals of our tests.", "The remaining notes are on the crystal's structure and ground state.", "Learned potentials relaxed some other structures of this formula and put them higher, and DFT didn't calculate them, so one may still be lower.", "At its size, the gap in r²SCAN+rVV10 is typically 20 to 40% too narrow, by our tests, and can be under half the real one."]}, "run_times": {"this_property": ["r²SCAN+rVV10 single point, 6 runs (12 atoms): from 15 s (8 k-points, cell with vacuum) to 24 s (60 k-points) on 4 vCPUs (AMD EPYC), summing to 2.0 min.", "r²SCAN+rVV10 relaxation in a fixed cell, 5 runs (12 atoms, 12 k-points, cell with vacuum): from 14 s (5 steps) to 15 s (4 steps) on 16 vCPUs (AMD EPYC), summing to 73 s.", "r²SCAN+rVV10 single point with band energies, 4 runs (12 atoms, 12 k-points, cell with vacuum): from 12 s (bands at 13 k-points) to 26 s (bands at 33 k-points) on 16 vCPUs (AMD EPYC), summing to 70 s.", "r²SCAN+rVV10 single point with band energies, 2 runs (12 atoms, 12 k-points, bands at 6 k-points, cell with vacuum): 26 to 27 s each on 4 vCPUs (AMD EPYC).", "HSE06 single point with band energies (12 atoms, 12 k-points, bands at 3 k-points, cell with vacuum): 30 s on 32 vCPUs (AMD EPYC).", "HSE06 single point with band energies (12 atoms, 75 k-points, bands at 3 k-points): 40 s on 16 vCPUs (AMD EPYC).", "r²SCAN+rVV10+SOC single point with band energies, 2 runs (12 atoms, 8 k-points, cell with vacuum): 39 s (bands at 14 k-points) and 42 s (with a search for the band edges over many further k-points) on 16 vCPUs (AMD EPYC).", "Together these used 98 vCPU-minutes."]}}